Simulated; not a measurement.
{"formula": "NaGaCl4", "space_group": "P2_12_12_1", "property": "dielectric response", "method": {"name": "r²SCAN perturbation theory for the field, and r²SCAN+rVV10 finite displacements for the vibrations, at 0 K", "program": "dft", "known_error": "In our tests against measurements, in r²SCAN, electronic permittivities of main-group and closed-shell compounds were typically 4% too high (65 crystals), and static ones under 20 were 4% off (85, mostly measured at room temperature)."}, "notes": ["The indices and the reflectance, at normal incidence, hold well below the gap and above the vibrations, and the polarisability is by Clausius and Mossotti's relation. A single permittivity is a mean over directions, and the single index and the reflectance follow from the mean electronic permittivity. The principal indices are listed lowest first, and the birefringence is their spread.", "Tensors have x along a and y in the plane of a and b, and a Born tensor is that of the atom at its site's listed position, with a row for each direction of the field. An element's sites are numbered in the structure's order.", "The listed frequencies are harmonic, at Γ and transverse, with each degenerate set given once. Stability away from Γ wasn't calculated.", "The static permittivity is for a cell that keeps its shape, so it leaves out any part from a piezoelectric strain.", "The remaining notes are on the crystal's structure and ground state.", "The gap of a halide in r²SCAN+rVV10 is typically 25 to 35% too narrow, by our tests."], "structure": {"cell": {"a": 6.125, "b": 9.675, "c": 10.06}, "sites": [["Na", "4a", 0.0594, 0.0373, 0.3684], ["Ga", "4a", 0.0339, 0.7369, 0.7128], ["Cl", "4a", 0.1371, 0.5586, 0.5966], ["Cl", "4a", 0.1722, 0.7293, 0.913], ["Cl", "4a", 0.1751, 0.9246, 0.6245], ["Cl", "4a", 0.1769, 0.7568, 0.2844]], "relaxed_in": "r²SCAN+rVV10", "starting_structure": "a calculated one from the Materials Project"}, "values": {"static_permittivity": 5.9, "electronic_permittivity": 2.69, "ionic_permittivity": 3.21, "refractive_index": 1.64, "principal_refractive_indices": [1.635, 1.64, 1.646], "birefringence": 0.012, "reflectance_below_the_gap": 0.059, "electronic_polarisability_Å3_per_formula_unit": 12.8, "static_permittivity_tensor": [[5.53, 0, 0], [0, 6.07, 0], [0, 0, 6.1]], "electronic_permittivity_tensor": [[2.71, 0, 0], [0, 2.69, 0], [0, 0, 2.67]], "born_charges_e": [{"site": "Na", "mean": 1.2, "tensor": [[1.23, -0.09, -0.06], [0.04, 1.23, -0.16], [-0.04, -0.03, 1.14]]}, {"site": "Ga", "mean": 2.49, "tensor": [[2.53, 0.05, 0.03], [0.1, 2.52, 0.03], [0.03, 0.03, 2.43]]}, {"site": "Cl1", "mean": -0.89, "tensor": [[-0.83, 0.2, 0.12], [0.23, -1.11, -0.27], [0.16, -0.34, -0.74]]}, {"site": "Cl2", "mean": -0.94, "tensor": [[-0.76, -0.1, -0.23], [-0.1, -0.71, 0.11], [-0.25, 0.09, -1.35]]}, {"site": "Cl3", "mean": -0.93, "tensor": [[-0.69, -0.21, 0.04], [-0.25, -1.2, 0.3], [0.04, 0.34, -0.9]]}, {"site": "Cl4", "mean": -0.93, "tensor": [[-1.49, -0.02, -0.03], [-0.03, -0.73, -0.1], [-0.02, -0.11, -0.58]]}], "infrared_active_frequencies_cm-1": [45, 49, 59, 65, 67, 67, 74, 76, 77, 78, 89, 89, 89, 92, 98, 101, 105, 108, 110, 112, 114, 123, 124, 130, 137, 137, 138, 150, 151, 155, 158, 159, 163, 164, 171, 178, 183, 191, 194, 336, 338, 339, 355, 359, 365, 369, 369, 373, 380, 385, 395], "permittivity_that_each_adds": [0.01, 0.12, 0.09, 0.0, 0.07, 0.41, 0.48, 0.01, 0.0, 0.0, 0.02, 0.08, 0.0, 0.02, 0.02, 0.01, 0.1, 0.09, 0.05, 0.11, 0.04, 0.18, 0.02, 0.0, 0.0, 0.06, 0.11, 0.06, 0.08, 0.07, 0.19, 0.06, 0.01, 0.0, 0.0, 0.08, 0.05, 0.03, 0.13, 0.0, 0.0, 0.0, 0.05, 0.11, 0.0, 0.12, 0.01, 0.0, 0.06, 0.01, 0.0], "other_optical_frequencies_cm-1": [33, 52, 54, 65, 69, 82, 95, 108, 122, 129, 151, 158, 176, 183, 337, 356, 367, 377], "highest_polar_longitudinal_frequency_cm-1": 398}, "ground_state": {"method": "r²SCAN+rVV10", "program": "dft", "energy_above_hull_meV_per_atom": 0, "magnetic_order": "none"}, "notes_on_the_results": {"notes": ["Of the 3.21 that the ions add to the mean permittivity, 0.48 comes from the vibration at 74 cm⁻¹ (kinetic energy 57% Cl and 38% Na) and 0.41 from that at 67 cm⁻¹ (49% Na and 47% Cl). The lowest vibration that adds 0.1 or more is at 49 cm⁻¹ (52% Cl, 33% Ga and 14% Na), and adds 0.12. The polar vibrations' mean frequency, weighted by what each adds and taken over inverse squares, is 92 cm⁻¹.", "The lowest optical vibration's kinetic energy is 55% Cl, 26% Ga and 19% Na, and the highest one's 61% Cl and 38% Ga."]}, "run_times": {"this_property": ["r²SCAN+rVV10 finite-difference Γ-point phonons with their ground state (24 atoms, 16 k-points): 2.6 min on 16 vCPUs (AMD EPYC).", "r²SCAN DFPT permittivity and Born charges with their ground state (24 atoms, 16 k-points, further k-points of its own for the field's response): 18 s on 16 vCPUs (AMD EPYC).", "Together these used 46 vCPU-minutes."]}}